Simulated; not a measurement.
{"formula": "Zr5Zn2Sb", "space_group": "I4/mcm", "property": "Mössbauer parameters", "of": {"nucleus": "121Sb"}, "method": {"name": "r²SCAN", "program": "dft", "known_error": "In our tests its isomer shifts missed 16 measured ones by 0.5 mm/s on average, and its quadrupole couplings missed 83 measured ones of various elements, three of them Sb's, by 10% in the median."}, "notes": ["The parameters are for atoms at rest. Velocities are for the γ ray of 37.13 keV. The coupling is eQVzz, for the ground level's tabulated quadrupole moment Q of −543 mb (Stone, IAEA, INDC(NDS)-0833, 2021).", "The hyperfine field rests on the calculated magnetic order, leaves out its orbital and dipolar parts, and isn't given as a value. At Sb in Pd₂MnSb it was 15% too large (Phys. Rev. C 13, OSTI 7362589).", "The isomer shift is against InSb, from the density at the nucleus by a straight line that is fitted to the measured shifts of 16 sites. In our tests that line put InSb itself at +0.47 mm/s, and not at zero. How well it ranks similar crystals hasn't been tested.", "Spin–orbit coupling is left out, which can move the gradients at and beside Sb. In our tests it moved some heavy elements' by next to nothing, and Bi's in Bi₂Se₃ by over half.", "The gradients are those of the magnetic state, whose order, uneven filling of the orbitals or slight distortion can give a site a gradient or an asymmetry that the structure's symmetry forbids.", "The remaining notes are on the crystal's structure and ground state.", "r²SCAN can give a metal moments that are too large, or that the real one lacks, and can choose the wrong order."], "structure": {"cell": {"a": 7.253, "c": 12.768}, "sites": [["Zr", "4c", 0, 0, 0], ["Zr", "16l", 0.1634, 0.6634, 0.1477], ["Zn", "8h", 0.3713, 0.8713, 0], ["Sb", "4a", 0, 0, 0.25]], "relaxed_in": "r²SCAN", "starting_structure": "a calculated one from the Alexandria database"}, "values": {"sites": {"Sb": {"isomer_shift_mm_per_s": 2.39, "quadrupole_coupling_mm_per_s": -2.11, "Vzz_1e21_V_per_m2": 4.82, "asymmetry": 0, "Vzz_axis": "along c (towards a neighbouring Zr)", "contact_hyperfine_field_T": null}}}, "ground_state": {"method": "r²SCAN", "program": "dft", "energy_above_hull_meV_per_atom": 51, "magnetic_order": "ferromagnetic"}, "notes_on_the_results": {"notes": ["At Sb the calculation gives a contact hyperfine field of −21.6 T, counted as positive along the crystal's net spin moment.", "By Löwdin's projections, Sb's valence shell holds 1.48 s and 3.84 p electrons, of which the p orbital along the axis of Vzz holds 1.26 electrons, and the two across it 1.29 each on average. These counts move charge from anions to cations, so they compare only between sites with like neighbours, and to about 0.03 electron. In our tests an imbalance of under 0.2 electron followed the gradient poorly. In a few test crystals an s electron was worth about −19 mm/s of shift, and a p electron +1."]}, "run_times": {"this_property": ["r²SCAN single point with electric field gradients, 2 runs (16 atoms, spin-polarised): 26 s (245 k-points) and 1.8 min (600 k-points) on 16 vCPUs.", "r²SCAN single point (16 atoms, 256 k-points, spin-polarised): 38 s on 16 vCPUs (AMD EPYC).", "Together these used 45 vCPU-minutes."]}}